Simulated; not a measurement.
{"series": "On CoCl₂(10-14) with one added CoCl₂ unit, one Co atom takes one NMe₂ after another", "what_changes": "their number", "about": "These values are gathered from the members' own records, and the series may have further members that aren't given here. A pair of members is compared in the methods that have both. The methods disagree on it if two put it in opposite orders, each by more than any stated margin, and it's otherwise too close to tell if one is within that margin. Signs are counted likewise. A percentage is null where the mean size is within the margin. Agreement between methods doesn't show that they're right.", "quantities": [{"quantity": "the energy to take up the last ligand from its acid, in eV", "methods_and_checks": ["A model of a step in thermal atomic layer etching. Materials and reagents are varied systematically, so this pair needn't be a known or workable etch. Each value is the energy of its equation's right side less the left, so a large positive one is a very unfavourable step. What isn't in square brackets is a gas. Each gas is the one written molecule, though some would condense or form dimers, as those of Al and Ga do strongly. Plane-wave PAW DFT, with no zero-point terms. Learned potentials proposed the structures, r²SCAN+rVV10 converged them, and any other method is a single point on those. RPBE has no dispersion term, so can put a state that dispersion binds, as it does a large adsorbed molecule, far too high. This sort missed our check against the temperatures at which chlorosilanes and TiCl₄ begin to etch fluoride powders, which tests only an order. Over 17 cases, the energy of an atom's whole removal from one flat face in r²SCAN+rVV10 put 28 of 38 like pairs (74%) in the measured order, where the mark was 75% and chance gives 50%. Those cases rest on seven slabs, and no other ligand or sort of surface was tested. With two or more ligands on the atom, one search alone can miss a far lower form. "], "members": [{"member": "1", "note": "[surface] + HNMe₂ → [Co with 1 NMe₂] + HCl. It starts from a rebuilt surface, 0.15 eV below the prepared one in r²SCAN+rVV10, in which the Co atom has moved 2.9 Å and has 4 Cl as neighbours. With 1 NMe₂, the Co atom has moved 3.6 Å from its place in the rebuilt surface. NMe₂ is dimethylamide. HSE06-D3(BJ) and rev-vdW-DF2 are less sure here.", "r²SCAN+rVV10": 0.33, "HSE06-D3(BJ)": 0.45, "rev-vdW-DF2": 0.22, "RPBE": 0.62}, {"member": "2", "note": "[Co with 1 NMe₂] + HNMe₂ → [Co with 2 NMe₂] + HCl. It starts from a rebuilt surface, 0.15 eV below the prepared one in r²SCAN+rVV10, in which the Co atom has moved 2.9 Å and has 4 Cl as neighbours. With 1 NMe₂, the Co atom has moved 3.6 Å from its place in the rebuilt surface. With 2 NMe₂, the Co atom has moved 3.5 Å from its place in the rebuilt surface. NMe₂ is dimethylamide. HSE06-D3(BJ) and rev-vdW-DF2 are less sure here.", "r²SCAN+rVV10": 0.51, "HSE06-D3(BJ)": 0.6, "rev-vdW-DF2": 0.2, "RPBE": 0.71}], "agreement": {"margin": 0.03, "all methods but RPBE": {"on_each_member's_sign": {"agree": 2, "disagree": 0}, "on_each_pair's_order": {"agree": 0, "disagree": 0, "too_close_to_tell": 1}}, "all methods": {"on_each_member's_sign": {"agree": 2, "disagree": 0}, "on_each_pair's_order": {"agree": 0, "disagree": 0, "too_close_to_tell": 1}}, "HSE06-D3(BJ) against r²SCAN+rVV10": {"on_each_member's_sign": {"agree": 2, "disagree": 0}, "on_each_pair's_order": {"agree": 1, "disagree": 0}, "mean_difference": 0.105, "mean_absolute_difference_as_percent_of_the_mean_size": 25.0, "mean_absolute_difference_in_changes_between_members_as_percent_of_their_mean_size": 16.7}, "rev-vdW-DF2 against r²SCAN+rVV10": {"on_each_member's_sign": {"agree": 2, "disagree": 0}, "on_each_pair's_order": {"agree": 0, "disagree": 0, "too_close_to_tell": 1}, "mean_difference": -0.21, "mean_absolute_difference_as_percent_of_the_mean_size": 50.0, "mean_absolute_difference_in_changes_between_members_as_percent_of_their_mean_size": 111.1}, "RPBE against r²SCAN+rVV10": {"on_each_member's_sign": {"agree": 2, "disagree": 0}, "on_each_pair's_order": {"agree": 1, "disagree": 0}, "mean_difference": 0.245, "mean_absolute_difference_as_percent_of_the_mean_size": 58.3, "mean_absolute_difference_in_changes_between_members_as_percent_of_their_mean_size": 50.0}}}, {"quantity": "the energy for the atom to leave with its ligands, in eV", "methods_and_checks": ["A model of a step in thermal atomic layer etching. Materials and reagents are varied systematically, so this pair needn't be a known or workable etch. Each value is the energy of its equation's right side less the left, so a large positive one is a very unfavourable step. What isn't in square brackets is a gas. Each gas is the one written molecule, though some would condense or form dimers, as those of Al and Ga do strongly. Plane-wave PAW DFT, with no zero-point terms. Learned potentials proposed the structures, r²SCAN+rVV10 converged them, and any other method is a single point on those. RPBE has no dispersion term, so can put a state that dispersion binds, as it does a large adsorbed molecule, far too high. This sort missed our check against the temperatures at which chlorosilanes and TiCl₄ begin to etch fluoride powders, which tests only an order. Over 17 cases, the energy of an atom's whole removal from one flat face in r²SCAN+rVV10 put 28 of 38 like pairs (74%) in the measured order, where the mark was 75% and chance gives 50%. Those cases rest on seven slabs, and no other ligand or sort of surface was tested. With two or more ligands on the atom, one search alone can miss a far lower form. "], "members": [{"member": "1", "note": "[Co with 1 NMe₂] → [vacancy] + CoCl(NMe₂). It starts from a rebuilt surface, 0.15 eV below the prepared one in r²SCAN+rVV10, in which the Co atom has moved 2.9 Å and has 4 Cl as neighbours. With 1 NMe₂, the Co atom has moved 3.6 Å from its place in the rebuilt surface. HSE06-D3(BJ) and rev-vdW-DF2 are less sure here.", "r²SCAN+rVV10": 2.07, "HSE06-D3(BJ)": 1.94, "rev-vdW-DF2": 1.94, "RPBE": 0.55}, {"member": "2", "note": "[Co with 2 NMe₂] → [vacancy] + Co(NMe₂)₂. It starts from a rebuilt surface, 0.15 eV below the prepared one in r²SCAN+rVV10, in which the Co atom has moved 2.9 Å and has 4 Cl as neighbours. With 2 NMe₂, the Co atom has moved 3.5 Å from its place in the rebuilt surface. HSE06-D3(BJ) and rev-vdW-DF2 are less sure here.", "r²SCAN+rVV10": 2.75, "HSE06-D3(BJ)": 2.7, "rev-vdW-DF2": 2.68, "RPBE": 0.96}], "agreement": {"margin": 0.03, "all methods but RPBE": {"on_each_member's_sign": {"agree": 2, "disagree": 0}, "on_each_pair's_order": {"agree": 1, "disagree": 0}}, "all methods": {"on_each_member's_sign": {"agree": 2, "disagree": 0}, "on_each_pair's_order": {"agree": 1, "disagree": 0}}, "HSE06-D3(BJ) against r²SCAN+rVV10": {"on_each_member's_sign": {"agree": 2, "disagree": 0}, "on_each_pair's_order": {"agree": 1, "disagree": 0}, "mean_difference": -0.09, "mean_absolute_difference_as_percent_of_the_mean_size": 3.7, "mean_absolute_difference_in_changes_between_members_as_percent_of_their_mean_size": 11.8}, "rev-vdW-DF2 against r²SCAN+rVV10": {"on_each_member's_sign": {"agree": 2, "disagree": 0}, "on_each_pair's_order": {"agree": 1, "disagree": 0}, "mean_difference": -0.1, "mean_absolute_difference_as_percent_of_the_mean_size": 4.1, "mean_absolute_difference_in_changes_between_members_as_percent_of_their_mean_size": 8.8}, "RPBE against r²SCAN+rVV10": {"on_each_member's_sign": {"agree": 2, "disagree": 0}, "on_each_pair's_order": {"agree": 1, "disagree": 0}, "mean_difference": -1.65, "mean_absolute_difference_as_percent_of_the_mean_size": 68.7, "mean_absolute_difference_in_changes_between_members_as_percent_of_their_mean_size": 39.7}}}, {"quantity": "the energy of the whole removal from this site, in eV", "methods_and_checks": ["A model of a step in thermal atomic layer etching. Materials and reagents are varied systematically, so this pair needn't be a known or workable etch. Each value is the energy of its equation's right side less the left, so a large positive one is a very unfavourable step. What isn't in square brackets is a gas. Each gas is the one written molecule, though some would condense or form dimers, as those of Al and Ga do strongly. Plane-wave PAW DFT, with no zero-point terms. Learned potentials proposed the structures, r²SCAN+rVV10 converged them, and any other method is a single point on those. RPBE has no dispersion term, so can put a state that dispersion binds, as it does a large adsorbed molecule, far too high. This sort missed our check against the temperatures at which chlorosilanes and TiCl₄ begin to etch fluoride powders, which tests only an order. Over 17 cases, the energy of an atom's whole removal from one flat face in r²SCAN+rVV10 put 28 of 38 like pairs (74%) in the measured order, where the mark was 75% and chance gives 50%. Those cases rest on seven slabs, and no other ligand or sort of surface was tested. With two or more ligands on the atom, one search alone can miss a far lower form. "], "members": [{"member": "1", "note": "[surface] + HNMe₂ → [vacancy] + CoCl(NMe₂) + HCl. It starts from a rebuilt surface, 0.15 eV below the prepared one in r²SCAN+rVV10, in which the Co atom has moved 2.9 Å and has 4 Cl as neighbours. HSE06-D3(BJ) and rev-vdW-DF2 are less sure here.", "r²SCAN+rVV10": 2.4, "HSE06-D3(BJ)": 2.39, "rev-vdW-DF2": 2.15, "RPBE": 1.18, "ωB97M-V": 2.42}, {"member": "2", "note": "[surface] + 2 HNMe₂ → [vacancy] + Co(NMe₂)₂ + 2 HCl. It starts from a rebuilt surface, 0.15 eV below the prepared one in r²SCAN+rVV10, in which the Co atom has moved 2.9 Å and has 4 Cl as neighbours. HSE06-D3(BJ) and rev-vdW-DF2 are less sure here.", "r²SCAN+rVV10": 3.59, "HSE06-D3(BJ)": 3.75, "rev-vdW-DF2": 3.1, "RPBE": 2.29, "ωB97M-V": 3.76}], "agreement": {"margin": 0.03, "all methods but RPBE": {"on_each_member's_sign": {"agree": 2, "disagree": 0}, "on_each_pair's_order": {"agree": 1, "disagree": 0}}, "all methods": {"on_each_member's_sign": {"agree": 2, "disagree": 0}, "on_each_pair's_order": {"agree": 1, "disagree": 0}}, "HSE06-D3(BJ) against r²SCAN+rVV10": {"on_each_member's_sign": {"agree": 2, "disagree": 0}, "on_each_pair's_order": {"agree": 1, "disagree": 0}, "mean_difference": 0.075, "mean_absolute_difference_as_percent_of_the_mean_size": 2.8, "mean_absolute_difference_in_changes_between_members_as_percent_of_their_mean_size": 14.3}, "rev-vdW-DF2 against r²SCAN+rVV10": {"on_each_member's_sign": {"agree": 2, "disagree": 0}, "on_each_pair's_order": {"agree": 1, "disagree": 0}, "mean_difference": -0.37, "mean_absolute_difference_as_percent_of_the_mean_size": 12.4, "mean_absolute_difference_in_changes_between_members_as_percent_of_their_mean_size": 20.2}, "ωB97M-V against r²SCAN+rVV10": {"on_each_member's_sign": {"agree": 2, "disagree": 0}, "on_each_pair's_order": {"agree": 1, "disagree": 0}, "mean_difference": 0.095, "mean_absolute_difference_as_percent_of_the_mean_size": 3.2, "mean_absolute_difference_in_changes_between_members_as_percent_of_their_mean_size": 12.6}, "RPBE against r²SCAN+rVV10": {"on_each_member's_sign": {"agree": 2, "disagree": 0}, "on_each_pair's_order": {"agree": 1, "disagree": 0}, "mean_difference": -1.26, "mean_absolute_difference_as_percent_of_the_mean_size": 42.1, "mean_absolute_difference_in_changes_between_members_as_percent_of_their_mean_size": 6.7}}}, {"quantity": "the energy of the whole removal from the bulk crystal, in eV", "methods_and_checks": ["A model of a step in thermal atomic layer etching. Materials and reagents are varied systematically, so this pair needn't be a known or workable etch. Each value is the energy of its equation's right side less the left, so a large positive one is a very unfavourable step. What isn't in square brackets is a gas. Each gas is the one written molecule, though some would condense or form dimers, as those of Al and Ga do strongly. Plane-wave PAW DFT, with no zero-point terms. Learned potentials proposed the structures, r²SCAN+rVV10 converged them, and any other method is a single point on those. RPBE has no dispersion term, so can put a state that dispersion binds, as it does a large adsorbed molecule, far too high. This sort missed our check against the temperatures at which chlorosilanes and TiCl₄ begin to etch fluoride powders, which tests only an order. Over 17 cases, the energy of an atom's whole removal from one flat face in r²SCAN+rVV10 put 28 of 38 like pairs (74%) in the measured order, where the mark was 75% and chance gives 50%. Those cases rest on seven slabs, and no other ligand or sort of surface was tested. With two or more ligands on the atom, one search alone can miss a far lower form. "], "members": [{"member": "1", "note": "[Co's share of the crystal] + HNMe₂ → CoCl(NMe₂) + HCl.", "r²SCAN+rVV10": 3.14, "HSE06-D3(BJ)": 3.36, "rev-vdW-DF2": 2.6, "RPBE": 1.58, "ωB97M-V": 3.46}, {"member": "2", "note": "[Co's share of the crystal] + 2 HNMe₂ → Co(NMe₂)₂ + 2 HCl.", "r²SCAN+rVV10": 4.33, "HSE06-D3(BJ)": 4.72, "rev-vdW-DF2": 3.54, "RPBE": 2.69, "ωB97M-V": 4.8}], "agreement": {"margin": 0.03, "all methods but RPBE": {"on_each_member's_sign": {"agree": 2, "disagree": 0}, "on_each_pair's_order": {"agree": 1, "disagree": 0}}, "all methods": {"on_each_member's_sign": {"agree": 2, "disagree": 0}, "on_each_pair's_order": {"agree": 1, "disagree": 0}}, "HSE06-D3(BJ) against r²SCAN+rVV10": {"on_each_member's_sign": {"agree": 2, "disagree": 0}, "on_each_pair's_order": {"agree": 1, "disagree": 0}, "mean_difference": 0.305, "mean_absolute_difference_as_percent_of_the_mean_size": 8.2, "mean_absolute_difference_in_changes_between_members_as_percent_of_their_mean_size": 14.3}, "rev-vdW-DF2 against r²SCAN+rVV10": {"on_each_member's_sign": {"agree": 2, "disagree": 0}, "on_each_pair's_order": {"agree": 1, "disagree": 0}, "mean_difference": -0.665, "mean_absolute_difference_as_percent_of_the_mean_size": 17.8, "mean_absolute_difference_in_changes_between_members_as_percent_of_their_mean_size": 21.0}, "ωB97M-V against r²SCAN+rVV10": {"on_each_member's_sign": {"agree": 2, "disagree": 0}, "on_each_pair's_order": {"agree": 1, "disagree": 0}, "mean_difference": 0.395, "mean_absolute_difference_as_percent_of_the_mean_size": 10.6, "mean_absolute_difference_in_changes_between_members_as_percent_of_their_mean_size": 12.6}, "RPBE against r²SCAN+rVV10": {"on_each_member's_sign": {"agree": 2, "disagree": 0}, "on_each_pair's_order": {"agree": 1, "disagree": 0}, "mean_difference": -1.6, "mean_absolute_difference_as_percent_of_the_mean_size": 42.8, "mean_absolute_difference_in_changes_between_members_as_percent_of_their_mean_size": 6.7}}}]}